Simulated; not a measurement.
{"formula": "Cu2In2Se3S", "space_group": "C2", "property": "surface energy and band edges", "of": {"face": "(1 1 0)", "terminations": ["S, with In at 0.73 Å beneath it as cut", "Cu, with Se at 0.68 Å beneath it as cut"]}, "method": {"name": "r²SCAN on a slab, with HSE06 for the band edges that are marked so", "program": "dft", "known_error": "In our tests on ten faces, ionisation energies were on average 0.4 eV off in HSE06 and 0.8 in r²SCAN, and up to 1.1 and 1.7 too low (MgO), and seven faces' affinities 0.3 and 0.4 eV off on average, and up to 0.9 and 1.2; the surface energy is untested."}, "notes": ["Those differ slightly, which adds to the error of any difference between the runs, and can by itself fail a check.", "The cut breaks 5.4 Cu–S (2.27 Å), 2.7 Cu–Se (2.44 Å) and 2.7 In–Se (2.61 Å) bonds per nm², for the two new faces together.", "The slab's two sides differ, so its energy and stress are their means, and any pair of numbers is in the order of the terminations.", "The slab is bare and stoichiometric. A learned potential (PET-OMat) chose its cut and starting positions, from which r²SCAN relaxed it, with its middle held. A reconstruction may have been missed.", "The remaining notes are on the crystal's structure and ground state.", "r²SCAN puts Cu's and Ag's filled d levels too high, so such a compound's gap is typically 0.6 to 1.1 eV too narrow, and can close."], "caution": "Some of these results are doubtful; see the notes after them.", "values": {"mean_surface_energy_J_per_m2": 0.48, "ionisation_energy_eV": [5.3, 5.03], "electron_affinity_eV": [5.15, 4.89], "ionisation_energy_hse06_eV": [5.87, 5.58], "electron_affinity_hse06_eV": [4.98, 4.69], "mean_tensile_surface_stress_averaged_over_directions_N_per_m": 0.0, "outer_atoms_move_out_from_slab_middle_A": [{"S": -0.11}, {"Cu": -0.98}]}, "structure": {"cell": {"a": 12.878, "b": 5.727, "c": 5.736, "beta": 116.42}, "sites": [["Cu", "4c", 0.118, 0, 0.8516], ["In", "4c", 0.1237, 0.4808, 0.3776], ["Se", "2a", 0, 0.7674, 0], ["Se", "4c", 0.2502, 0.2362, 0.2175], ["S", "2b", 0, 0.215, 0.5]], "relaxed_in": "r²SCAN", "starting_structure": "a calculated one, made by putting other elements into a structure from the Materials Project or the Crystallography Open Database and relaxing it with the learned potential PET-OMat", "slab": {"atoms": 32, "thickness_A": 20.5, "surface_cell": {"a": 5.74, "b": 7.05, "gamma": 114.0}}}, "ground_state": {"method": "r²SCAN", "program": "dft", "energy_above_hull_meV_per_atom": 2, "magnetic_order": "none"}, "notes_on_the_results": {"notes": ["Relaxing moves Cu atoms by up to 1.2 Å, so the values are of a face that has rearranged, and may no longer end as it was cut.", "Another cut of this face gives 0.43 J/m², as the mean of its two sides."]}, "run_times": {"this_property": ["The learned potential PET-OMat, first guess at the structure, which DFT may not use (8 atoms): 7 s on 4 vCPUs (AMD EPYC).", "The learned potential PET-OMat, screening and relaxations of candidate slabs, 4 runs (at most 128 atoms): from 37 s (1 face) to 6.2 min (15 faces) on 16 vCPUs, summing to 9.0 min.", "r²SCAN single point, 16 runs: from 25 s (16 atoms, 84 k-points) to 4.7 min (64 atoms, 48 k-points, cell with vacuum) on 16 vCPUs (AMD EPYC), summing to 16 min.", "r²SCAN single point, 7 runs: from 23 s (8 atoms, 140 k-points) to 85 s (24 atoms, 9 k-points, cell with vacuum) on 4 vCPUs, summing to 6.1 min.", "r²SCAN relaxation in a fixed cell, 8 runs (16 k-points, cell with vacuum): from 36 s (24 atoms, 6 steps) to 53 s (32 atoms, 5 steps) on 16 vCPUs (AMD EPYC), summing to 6.0 min.", "r²SCAN single point with band energies, 4 runs (32 atoms, 20 k-points, bands at 29 k-points, cell with vacuum): 69 to 80 s each on 16 vCPUs (AMD EPYC), summing to 5.0 min.", "r²SCAN single point with band energies, 2 runs (8 atoms, bands at 1 k-point): 13 s (75 k-points) and 34 s (5×5×5 k-mesh) on 4 vCPUs.", "HSE06 single point (8 atoms, 75 k-points): 22 s on 16 vCPUs (AMD EPYC).", "HSE06 single point, 5 runs: from 49 s (8 atoms, 75 k-points) to 8.8 min (24 atoms, 9 k-points, cell with vacuum) on 16 vCPUs (AMD EPYC), summing to 33 min.", "HSE06 single point with band energies (8 atoms, 75 k-points, bands at 5 k-points): 47 s on 16 vCPUs (AMD EPYC).", "Together these used 19 vCPU-hours.", "These runs were for 5 cuts of its faces together."]}}